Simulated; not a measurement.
{"formula": "NdCoSi", "space_group": "P4/nmm", "property": "optical response and colour of a metal", "method": {"name": "r²SCAN", "program": "our DFT code", "known_error": "In our tests on 21 metals, its reflectance near 633 nm missed the measured one by 4 percentage points in the median, but by 19 to 28 in copper, TiN and AuAl₂, and in an earlier test by 38 in VN."}, "notes": ["The spectrum is that of independent particles, without local fields or spin–orbit coupling. The free electrons' damping isn't calculated, but taken as 0.1 eV. The transitions between bands are smeared by 0.1 eV, and their lifetimes, which would smooth peaks and dips, are left out.", "A reflectance is a flat surface's at normal incidence, and the colour is that of its mirror reflection in daylight. They and ε are means over polarisations. The film is free-standing and has that mean ε, and the sunlight is AM1.5G. The sphere is far smaller than the wavelength, and a value for a range is a mean over photon energy. The dip is the lowest clear local minimum from 390 to 750 nm, and its place is only rough.", "These are the figures of the magnetic order that is given, and can change much with that order. The plasma energy and colour can be far off if the moments are false. Its magnetic order, with its orbitals, has less symmetry than the structure, and so adds to any difference between polarisations. Domains, or warmth, would average that part out. The 4f electrons of Nd are held in the core, so every transition from or to them is missing.", "The lowest plasmon is taken as the first energy at which ε₁ rises through zero with an ε₂ under 2, or under 5 if that zero is sharp. The strongest peak of energy loss can lie far higher. Over 8 eV ε₁ often grazes zero, so the plasmon can be many eV wide, and another zero could have counted. Its energy hasn't been tested against measurement.", "The remaining notes are on the crystal's structure and ground state.", "Nd is calculated as trivalent, with its 4f electrons held in the core, so their moment and levels are left out. Its PAW file is pslibrary's, regenerated with an added f projector that was set by agreement with VASP.", "r²SCAN can give a metal moments that are too large, or that the real one lacks, and can choose the wrong order."], "caution": "The crystal's structure or ground state is in some doubt; see the notes after the results.", "values": {"unscreened_plasma_energy_of_free_electrons_eV": 2.3, "polarisation_of_plasmon_and_onset": "across c", "lowest_plasmon_eV": 15.43, "interband_onset_eV": null, "reflectance_percent": {"450 nm": 37, "550 nm": 50, "633 nm": 47, "650 nm": 47}, "permittivity_at_633_nm": {"ε1": 4.1, "ε2": 17}, "dip_in_reflectance": {"wavelength_nm": 450, "reflectance_percent": 37}, "interband_ε2": {"0.5 eV": 28, "0.75 eV": 35, "1 eV": 31, "1.25 eV": 27, "1.5 eV": 19, "2 eV": 16, "3 eV": 12, "5 eV": 9.6}, "colour_CIELAB": {"L*": 75, "a*": -5, "b*": 10, "C*": 11}, "sunlight_absorbed_by_an_opaque_piece_percent": 50, "daylight_through_a_10_nm_film_percent": 29, "width_of_hyperbolic_range_eV": null, "absorption_of_a_small_sphere_in_water_um2_per_um3": {"400 to 700 nm": 16, "700 to 1350 nm": 6.0}, "mean_interband_ε2_from_800_to_2500_nm": 29}, "structure": {"origin_choice": 2, "cell": {"a": 4.033, "c": 7.024}, "sites": [["Nd", "2c", 0.25, 0.25, 0.31], ["Co", "2a", 0.75, 0.25, 0], ["Si", "2c", 0.25, 0.25, 0.8327]], "relaxed_in": "r²SCAN", "starting_structure": "a calculated one from the Materials Project"}, "ground_state": {"method": "r²SCAN", "program": "our DFT code", "energy_above_hull_meV_per_atom": 0, "magnetic_order_without_4f_moments": "antiferromagnetic"}, "notes_on_the_results": {"notes": ["The free electrons' plasma energy is 2.30 eV (2.5 across c and 1.8 along c). The plasmon is given for light polarised across c, where the crystal conducts best. That polarisation's ε₁ first rises through zero at 0.50 eV, but with an ε₂ of 33 that is too damped to count as a plasmon. The lowest zero that is sharp, or has little loss, is the plasmon at 15.43 eV.", "For light polarised across c, the ε₂ of the transitions between bands is already over 1 at 0.3 eV, the lowest energy that is looked at, so no onset is given. A clear window, in which it stays under 1 just above the plasmon, is looked for only where the plasmon lies under 5 eV.", "At 633 nm, depending on the polarisation, the reflectance runs from 45 to 48%, a contrast of 3 points.", "Between 0.5 and 5 eV, a small sphere of it in water absorbs with its most prominent peak at 2.62 eV, where its cross-section for each volume is 23 μm² per μm³ and ε is 0.71 + 8.3i for the polarisation that absorbs most. By 5 eV that cross-section has risen further, to 47. The sphere's plasmon needs ε₁ near −3.5 and a small ε₂.", "From 3.62 eV to 4.35 eV, ε₁ is negative for one polarisation and positive for another, and that is the widest of several such stretches. But to count as hyperbolic it has to be larger in size than ε₂ in both, and no such range is 0.05 eV wide. Within that stretch it comes nearest at 3.92 eV, where ε is −1.4 + 11i across c and 4.5 + 8.6i along c.", "The order of its spins splits polarisations that the structure makes alike, so its contrast between polarisations and any hyperbolic range may owe something to that order, and aren't given as values.", "The remaining notes are on the crystal's structure and ground state.", "Learned potentials relaxed some other structures of this formula and put them higher, and DFT didn't calculate them, so one may still be lower.", "In its magnetic order, a distortion strains the crystal by up to 0.9%, which is averaged out in the structure that is given."]}, "run_times": {"this_property": ["Our DFT code, r²SCAN single point with independent-particle optics (12 atoms, 360 k-points, 107 empty bands, spin-polarised): 31 min on 16 vCPUs (AMD EPYC)."]}}